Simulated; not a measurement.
{"formula": "Ba2RhGa", "space_group": "R3m", "property": "Bader charges", "method": {"name": "r²SCAN+rVV10, with Bader's analysis of the density", "program": "our DFT code", "known_error": "In our tests on over 100 crystals, our DFT code's and VASP's mean charges of an element differed by 0.01 e in the median, and by about 0.3 e at most, in perchlorates, where our DFT code's match a calculation with all the electrons."}, "notes": ["Sites are numbered by element in the order of the structure's list, and are given only where an element's atoms differ by 0.05 e or more.", "A Bader charge is not an oxidation state: in a salt it's usually smaller, and in an alloy it also counts how the atoms share the space.", "Our own script averages the atoms' charges, and gives any maximum of the density on a bond between two like atoms of a non-metal or metalloid to those atoms.", "Electrons between the atoms, as in an electride, count as an atom's unless the density has a maximum there."], "structure": {"cell": {"a": 4.382, "c": 26.342}, "sites": [["Ba", "3a", 0, 0, 0], ["Ba", "3a", 0, 0, 0.1666], ["Rh", "3a", 0, 0, 0.4162], ["Ga", "3a", 0, 0, 0.75]], "relaxed_in": "r²SCAN+rVV10", "starting_structure": "a calculated one from the Open Quantum Materials Database"}, "values": {"mean_charges_e": {"Ba": 0.78, "Rh": -1.31, "Ga": -0.25}, "charges_of_unlike_sites_e": {"Ba1": 0.71, "Ba2": 0.85}, "mean_basin_volumes_Å3": {"Ba": 47.1, "Rh": 29.6, "Ga": 22.2}}, "ground_state": {"method": "r²SCAN+rVV10", "program": "our DFT code", "energy_above_hull_meV_per_atom": 22, "magnetic_order": "none"}, "notes_on_the_results": {"notes": ["The remaining notes are on the crystal's structure and ground state.", "The crystal's relaxation began in space group Cm with 4 atoms in the primitive cell, and ended within 0.03 Å of the higher symmetry of space group R3m."]}, "run_times": {"this_property": ["Our DFT code, r²SCAN+rVV10 single point with Bader charges (4 atoms, 1,536 k-points): 13 s on 16 vCPUs (AMD EPYC)."]}}